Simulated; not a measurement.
{"series": "Responses to fields and strains: Fluorite oxides with 3 Ga on cation sites and 3 P on cation sites, in a cell of 32 formula units, stress-free", "what_changes": "the host", "about": "These values are gathered from the members' own records, and the series may have further members that aren't given here. A pair of members is compared in the methods that have both. The methods disagree on it if two put it in opposite orders, each by more than any stated margin, and it's otherwise too close to tell if one is within that margin. Signs are counted likewise. A percentage is null where the mean size is within the margin. Agreement between methods doesn't show that they're right.", "quantities": [{"quantity": "the monoclinic phase's mean static permittivity", "methods_and_checks": ["DFT, for one domain at 0 K, from structures that the learned potential PET-MAD proposed. Each functional has its own relaxations. Against measurements, the static permittivity of stress-free cells in r²SCAN+rVV10 had errors of −31 to +145% (8 values) in HfO2 and its alloys and −11 to +27% (6 values) in ZrO2 and its alloys."], "members": [{"member": "Hf0.5Zr0.5O2", "r²SCAN+rVV10": 17.9, "r²SCAN": 18.5, "PBEsol": 18.7, "LDA": 17.6, "HSE06": 18.1}, {"member": "HfO2", "r²SCAN+rVV10": 16.9, "r²SCAN": 17.5, "PBEsol": 17.8, "LDA": 16.8, "HSE06": 17.2}], "agreement": {"margin": 0.2, "all methods": {"on_each_member's_sign": {"agree": 2, "disagree": 0}, "on_each_pair's_order": {"agree": 1, "disagree": 0}}, "r²SCAN against r²SCAN+rVV10": {"on_each_member's_sign": {"agree": 2, "disagree": 0}, "on_each_pair's_order": {"agree": 1, "disagree": 0}, "mean_difference": 0.6, "mean_absolute_difference_as_percent_of_the_mean_size": 3.4, "mean_absolute_difference_in_changes_between_members_as_percent_of_their_mean_size": 0.0}, "PBEsol against r²SCAN+rVV10": {"on_each_member's_sign": {"agree": 2, "disagree": 0}, "on_each_pair's_order": {"agree": 1, "disagree": 0}, "mean_difference": 0.85, "mean_absolute_difference_as_percent_of_the_mean_size": 4.9, "mean_absolute_difference_in_changes_between_members_as_percent_of_their_mean_size": 10.0}, "LDA against r²SCAN+rVV10": {"on_each_member's_sign": {"agree": 2, "disagree": 0}, "on_each_pair's_order": {"agree": 1, "disagree": 0}, "mean_difference": -0.2, "mean_absolute_difference_as_percent_of_the_mean_size": 1.1, "mean_absolute_difference_in_changes_between_members_as_percent_of_their_mean_size": 20.0}, "HSE06 against r²SCAN+rVV10": {"on_each_member's_sign": {"agree": 2, "disagree": 0}, "on_each_pair's_order": {"agree": 1, "disagree": 0}, "mean_difference": 0.25, "mean_absolute_difference_as_percent_of_the_mean_size": 1.4, "mean_absolute_difference_in_changes_between_members_as_percent_of_their_mean_size": 10.0}}}]}